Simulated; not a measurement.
{"formula": "IrIn3", "space_group": "Pnma", "property": "plasma frequency and Fermi velocity", "method": {"name": "r²SCAN", "program": "The DFT code and BoltzTraP2 26.3.1", "known_error": "In our tests on 28 metals, its plasma frequencies missed the measured ones by 13% in the median and were mostly too high, most of all in the magnets Fe and FeSn, at 1.7 and 2.6 times the measured."}, "notes": ["BoltzTraP2 interpolated the bands from 744 irreducible k-points. The sums over the Fermi surface are at 300 K, without spin–orbit coupling. The plasma frequency is Drude's, unscreened. All electrons are taken to have one mean free path λ, which isn't calculated. Correlations that make electrons heavier are left out."], "structure": {"cell": {"a": 7.494, "b": 8.349, "c": 5.345}, "sites": [["Ir", "4c", 0.1281, 0.25, 0.0624], ["In", "4c", 0.4914, 0.25, 0.918], ["In", "8d", 0.1686, 0.5537, 0.8634]], "relaxed_in": "r²SCAN", "starting_structure": "a calculated one from the Materials Project"}, "values": {"plasma_frequency_eV": 3.53, "rms_fermi_velocity_1e5_m_per_s": 5.12, "resistivity_times_mean_free_path_1e-16_ohm_m2": 22.4, "lowest_plasma_frequency_eV": 3.35, "highest_plasma_frequency_eV": 3.67, "resistivity_times_mean_free_path_along_best_axis_1e-16_ohm_m2": 22.0, "resistivity_times_mean_free_path_along_worst_axis_1e-16_ohm_m2": 22.7}, "ground_state": {"method": "r²SCAN", "program": "dft", "energy_above_hull_meV_per_atom": 0, "magnetic_order": "none"}, "notes_on_the_results": {"notes": ["The plasma frequency is 3.67 eV along a, 3.58 along b and 3.35 along c, with a root mean square of 3.53.", "The resistivity times λ is 22.0 × 10⁻¹⁶ Ω m² along b, 22.5 along c and 22.7 along a, with a harmonic mean of 22.4."]}, "run_times": {"this_property": ["r²SCAN single point with band energies, 7 runs (16 atoms, 144 k-points): from 18 s (bands at 48 k-points) to 1.9 min (bands at 744 k-points) on 16 vCPUs, summing to 7.1 min.", "BoltzTraP2, band interpolation and Boltzmann transport, 4 runs (16 atoms): from 4 s (8 bands, 48 irreducible k-points) to 7 s (7 bands, 744 irreducible k-points) on 4 vCPUs (AMD EPYC), summing to 20 s.", "Together these used 1.9 vCPU-hours."]}}